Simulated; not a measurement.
{"formula": "RhSbS", "space_group": "P2_13", "property": "vacancy", "of": {"defect": "Rh vacancy", "charge": 0}, "method": {"name": "r²SCAN supercell, relaxed in a fixed cell", "program": "our DFT code", "known_error": "In 25 pure metals the vacancy's energy was 0.3 eV from the measured one on average and up to 1.1 eV off, and five vacancies other than O's in compounds with a gap were 0.2 to 1.1 eV too low; no alloy or metallic compound was checked, and of magnetic compounds only two oxides, whose O vacancies were 0.3 and 0.9 eV too high."}, "notes": ["It is in a supercell of 72 atoms that repeats every 10.5 Å.", "In the compound the chemical potential of Rh is at most its element's, and wherever it is lower, the vacancy costs less by as much.", "Only the neutral defect was calculated, though in a crystal with a gap a charged one may cost less.", "The values leave out spin–orbit coupling."], "caution": "The crystal's structure or ground state is in some doubt; see the notes after the results.", "values": {"formation_energy_with_its_atom_put_in_its_element_eV": 3.75, "the_same_with_no_atom_moved_eV": 3.88, "element_as": "fcc Rh (space group Fm-3m)", "change_of_net_moment_muB": 1.0}, "structure": {"cell": {"a": 6.07}, "sites": [["Rh", "4a", 0.261, 0.261, 0.261], ["Sb", "4a", 0.6296, 0.6296, 0.6296], ["S", "4a", 0.8674, 0.8674, 0.8674]], "relaxed_in": "r²SCAN", "starting_structure": "a calculated one from the Materials Project"}, "ground_state": {"method": "r²SCAN", "program": "our DFT code", "energy_above_hull_meV_per_atom": 0, "magnetic_order": "none"}, "notes_on_the_results": {"notes": ["Relaxing moves the nearest atoms: 3 S by 0.08 Å outwards on average; 3 Sb by 0.02 Å inwards on average.", "The crystal's gap in r²SCAN is 1.10 eV, and the vacancy leaves 1.0 electrons in it, about 0.3 eV above the valence band, and 3.0 empty states in it, about 0.5 eV above the valence band (from 0.2 to 0.6 eV in this cell).", "A learned potential (PET-OMat) gave DFT its first guess, and found no other low minimum by pushing the atoms around this vacancy. Two further starting structures for DFT had a new bond between two of the vacancy's anions, or one anion moved into the empty site. Those gave no clearly lower form. Also relaxed: the same site from a starting structure with an anion in the empty site, 1.51 eV higher (its largest move is S's 2.57 Å, its shortest new contact is S–Sb at 2.52 Å and its highest filled level lies about 0.9 eV above the valence band).", "The remaining notes are on the crystal's structure and ground state.", "Only estimates put some other structures of this formula higher, so one may still be lower. They rest partly on a stored DFT result in VASP's r²SCAN+D3, shifted by a fit to the scale of our DFT code's r²SCAN, and partly on a structure that a learned potential relaxed, and DFT didn't.", "Without spin–orbit coupling, a narrow gap in r²SCAN of a compound of Sb, Te, Hg or Tl can be too wide as well as too narrow."]}, "run_times": {"this_property": ["The learned potential PET-OMat, relaxations of a supercell with a vacancy (71 atoms, 1 defect position): 45 s on 16 vCPUs (AMD EPYC).", "Our DFT code, r²SCAN relaxation in a fixed cell, 6 runs (4 k-points): from 22 s (72 atoms, 4 steps) to 68 s (71 atoms, spin-polarised, 5 steps) on 16 vCPUs (AMD EPYC), summing to 4.5 min.", "Our DFT code, r²SCAN single point, 8 runs (71 atoms, spin-polarised): from 35 s (4 k-points) to 2.2 min (16 k-points) on 16 vCPUs (AMD EPYC), summing to 6.7 min.", "Our DFT code, r²SCAN single point, 2 runs (12 atoms): 8 s (24 k-points) and 24 s (96 k-points) on 4 vCPUs (AMD EPYC).", "Together these used 3.2 vCPU-hours.", "Its runs, timed or not, include those on the perfect crystal, but not any shared ones behind its element's energy."]}}